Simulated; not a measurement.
{"formula": "HfCoPtZn", "space_group": "F-43m", "property": "optical response and colour of a metal", "method": {"name": "r²SCAN", "program": "dft", "known_error": "In our tests on 21 metals, its reflectance near 633 nm missed the measured one by 4 percentage points in the median, but by 19 to 28 in copper, TiN and AuAl₂, and in an earlier test by 38 in VN."}, "notes": ["The spectrum is that of independent particles, without local fields or spin–orbit coupling. The free electrons' damping isn't calculated, but taken as 0.1 eV. The transitions between bands are smeared by 0.1 eV, and their lifetimes, which would smooth peaks and dips, are left out.", "A reflectance is a flat surface's at normal incidence, and the colour is that of its mirror reflection in daylight. They and ε are means over polarisations. The film is free-standing and has that mean ε, and the sunlight is AM1.5G. The sphere is far smaller than the wavelength, and a value for a range is a mean over photon energy.", "These are the figures of the magnetic order that is given, and can change much with that order. The plasma energy and colour can be far off if the moments are false. Its magnetic order, with its orbitals, has less symmetry than the structure, and so adds to any difference between polarisations. Domains, or warmth, would average that part out.", "The lowest plasmon is taken as the first energy at which ε₁ rises through zero with an ε₂ under 2, or under 5 if that zero is sharp. The strongest peak of energy loss can lie far higher. Over 8 eV ε₁ often grazes zero, so the plasmon can be many eV wide, and another zero could have counted. Its energy hasn't been tested against measurement.", "The remaining notes are on the crystal's structure and ground state.", "r²SCAN puts the magnetic metals Cr, Fe and Co too low in energy beside many of their compounds, so one that has been made can seem unstable, most of all where that element is among its competing phases.", "r²SCAN can give a metal moments that are too large, or that the real one lacks, and can choose the wrong order."], "caution": "The crystal's structure or ground state is in some doubt; see the notes after the results.", "structure": {"cell": {"a": 6.23}, "sites": [["Hf", "4a", 0, 0, 0], ["Co", "4c", 0.25, 0.25, 0.25], ["Pt", "4d", 0.75, 0.75, 0.75], ["Zn", "4b", 0.5, 0.5, 0.5]], "relaxed_in": "r²SCAN", "starting_structure": "a calculated one from the Alexandria database"}, "values": {"unscreened_plasma_energy_of_free_electrons_eV": 3.9, "lowest_plasmon_eV": 14.81, "interband_onset_eV": null, "reflectance_percent": {"450 nm": 45, "550 nm": 48, "633 nm": 49, "650 nm": 50}, "permittivity_at_633_nm": {"ε1": 4.5, "ε2": 18}, "interband_ε2": {"0.5 eV": 53, "0.75 eV": 22, "1 eV": 21, "1.25 eV": 19, "1.5 eV": 21, "2 eV": 18, "3 eV": 12, "5 eV": 11}, "colour_CIELAB": {"L*": 75, "a*": -1, "b*": 3, "C*": 4}, "sunlight_absorbed_by_an_opaque_piece_percent": 48, "daylight_through_a_10_nm_film_percent": 25, "width_of_hyperbolic_range_eV": null, "absorption_of_a_small_sphere_in_water_um2_per_um3": {"400 to 700 nm": 14, "700 to 1350 nm": 5.6}, "mean_interband_ε2_from_800_to_2500_nm": 24}, "ground_state": {"method": "r²SCAN", "program": "dft", "energy_above_hull_meV_per_atom": 27, "magnetic_order": "antiferromagnetic"}, "notes_on_the_results": {"notes": ["The free electrons' plasma energy is 3.90 eV (4.0 along b, 4.0 along c and 3.7 along a). The mean ε₁ first rises through zero at 0.93 eV, but with an ε₂ of 22 that is too damped to count as a plasmon. The lowest zero that is sharp, or has little loss, is the plasmon at 14.81 eV.", "Up to 8 eV, the mean ε₂ of the transitions between bands has a local peak of 15 at 4.2 eV. It is already over 1 at 0.3 eV, the lowest energy that is looked at, so no onset is given. A clear window, in which it stays under 1 just above the plasmon, is looked for only where the plasmon lies under 5 eV.", "At 633 nm, depending on the polarisation, the reflectance runs from 46 to 50%, a contrast of 3 points by the unrounded values.", "The absorption of a small sphere of it in water has no strong, clear peak between 0.5 and 5 eV, but rises to 45 μm² per μm³ by 5 eV. The sphere's plasmon needs ε₁ near −3.5 and a small ε₂.", "From 4.49 eV to 4.81 eV, ε₁ is negative for one polarisation and positive for another, and that is the widest of several such stretches. But to count as hyperbolic it has to be larger in size than ε₂ in both, and no such range is 0.05 eV wide. Within that stretch it comes nearest at 4.64 eV, where ε is −0.46 + 12i along a and 1.1 + 12i along c.", "The order of its spins splits polarisations that the structure makes alike, so its contrast between polarisations and any hyperbolic range may owe something to that order, and aren't given as values.", "The remaining notes are on the crystal's structure and ground state.", "The crystal's relaxation moved far from the starting structure.", "The crystal's relaxation began in space group I-4m2 with 4 atoms in the primitive cell, and ended within 0.03 Å of the higher symmetry of space group F-43m."]}, "run_times": {"this_property": ["r²SCAN single point with independent-particle optics (8 atoms, 1,944 k-points, 68 empty bands, k·p interpolation between the k-points, spin-polarised): 59 min on 16 vCPUs (AMD EPYC)."]}}